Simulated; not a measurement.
{"formula": "Ba3NbAs4", "space_group": "Pnma", "property": "relaxed structure and formation energy", "method": {"name": "r²SCAN+rVV10", "program": "dft"}, "notes": ["A learned potential took the relaxation's first steps, and DFT finished it. No distortion of lower symmetry was looked for, except any that an order of spins or orbitals brings, so the crystal may be unstable against one.", "The hull is built from a list of measured and predicted phases of these elements, in the same method. Most of those were relaxed by a learned potential and then loosely by DFT, which in a few left the potential's cell as it was.", "In our tests the cohesive energies of 22 transition metals missed by 0.4 eV per atom on average, and a compound carries its elements' errors in proportion.", "The states at the Fermi level are averaged over about 0.1 eV.", "A label such as Ba1 counts that element's sites, in the structure's order.", "The formation energy is relative to bcc Ba, bcc Nb and grey As.", "Our list of phases has no other structure of this formula, so none was compared."], "values": {"formation_energy_eV_per_atom": -1.158, "energy_above_hull_meV_per_atom": 25, "cohesive_energy_eV_per_atom": 4.37, "band_gap_eV": 0.0, "states_at_fermi_level_per_eV_per_atom": 0.13, "unenhanced_sommerfeld_coefficient_mJ_per_K2_per_mol_of_atoms": 0.31, "density_g_per_cm3": 5.36, "volume_Å3_per_atom": 31.16, "magnetic_order": "none", "dimensions_of_bonding": 3, "is_polar": false, "nearest_neighbours_Å": {"Nb–As": 2.42, "Ba–As": 3.24}, "neighbours": {"Ba1": "7 As at 3.24 to 3.53 Å", "Ba2": "7 As at 3.24 to 3.60 Å [1 more As at 4.27 Å]", "Nb": "4 As (1 at 2.42, 1 at 2.46 and 2 at 2.51 Å) [NbAs₄ tetrahedron, angles 104 to 127°]", "As1": "1 Nb at 2.46 Å and 6 Ba at 3.29 to 3.60 Å", "As2": "1 Nb at 2.42 Å and 5 Ba (3 at 3.24 and 2 at 3.26 Å)", "As3": "1 Nb at 2.51 Å, 1 As at 2.75 Å (Nb–As–As 132°) and 5 Ba at 3.36 to 3.51 Å"}, "shortest_distances_of_other_pairs_Å": {"Ba–Nb": 3.79}, "lowest_mixture_of_other_formulas": [{"formula": "Ba5As4", "space_group": "Cmce", "share_of_atoms": 0.422, "formation_energy_eV_per_atom": -1.375, "structure_is_by_analogy": true}, {"formula": "Ba3As4", "space_group": "Fdd2", "share_of_atoms": 0.328, "formation_energy_eV_per_atom": -1.213, "structure_is_by_analogy": true}, {"formula": "NbAs", "space_group": "I4_1md", "share_of_atoms": 0.25, "formation_energy_eV_per_atom": -0.818, "structure_is_from": "the Materials Project"}], "energy_above_that_mixture_meV_per_atom": 25}, "structure": {"cell": {"a": 9.104, "b": 10.97, "c": 9.984}, "sites": [["Ba", "4c", 0.1462, 0.25, 0.0837], ["Ba", "8d", 0.0479, 0.5461, 0.3081], ["Nb", "4c", 0.2479, 0.25, 0.5249], ["As", "4c", 0.0072, 0.25, 0.4135], ["As", "4c", 0.2001, 0.25, 0.7629], ["As", "8d", 0.1396, 0.5448, 0.9819]], "relaxed_in": "r²SCAN+rVV10", "before_relaxation": {"source": "a calculated one from the Alexandria database", "space_group": "Pnma", "cell": {"a": 9.212, "b": 11.055, "c": 10.127}, "sites": [["Ba", "4c", 0.1448, 0.25, 0.0804], ["Ba", "8d", 0.0493, 0.5468, 0.3076], ["Nb", "4c", 0.2475, 0.25, 0.5247], ["As", "4c", 0.0075, 0.25, 0.4136], ["As", "4c", 0.1995, 0.25, 0.7618], ["As", "8d", 0.1395, 0.5445, 0.9834]]}}, "notes_on_the_results": {"notes": ["Through its 7 As, Ba1 shares faces with 6 Ba, edges with 2 Ba and 1 Nb, and corners with 8 Ba and 5 Nb. Through its 7 As, Ba2 shares faces with 4 Ba, edges with 4 Ba and 3 Nb, and corners with 10 Ba and 1 Nb. Through its 4 As, Nb shares edges with 7 Ba, and corners with 7 Ba.", "No lower state came from starting with parallel or opposed spins."], "on_the_method": {"known_error": "On compounds with a large volume per atom in our tests, it missed measured formation enthalpies by 0.06 eV per atom and volumes by 1.7% on average. Its competing phases and elements may have used any of our builds. Put on one zero, their energies agreed within 0.13 meV per atom in nine of ten, but about one magnetic run in fifty ended in another state."}}, "run_times": {"relaxation_and_ground_state": ["The learned potential PET-MAD, first guess at the structure, which DFT may not use (32 atoms): 15 s on 4 vCPUs (Intel Xeon).", "r²SCAN+rVV10 single point, 11 runs: from 9 s (32 atoms, 36 k-points, light settings) to 50 s (64 atoms, 16 k-points, spin-polarised, light settings) on 16 vCPUs, summing to 5.3 min.", "r²SCAN+rVV10 relaxation, 2 runs (32 atoms, 6 steps): 22 s (24 k-points) and 38 s (54 k-points) on 16 vCPUs (AMD EPYC).", "r²SCAN+rVV10 single point with band energies (32 atoms, 54 k-points, bands at 84 k-points): 75 s on 16 vCPUs (AMD EPYC).", "Together these used 2.0 vCPU-hours."]}}